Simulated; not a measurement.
{"title": "Diffusion of Rh through Al₃Sc, by Al vacancies", "series": ["Guests in Al₃Sc, on the Al site", "Rh in intermetallic compounds, on a host atom's site"], "method": "Plane-wave PAW DFT in our DFT code, in a neutral periodic cell of the ideal crystal, of fixed size, at 0 K, with no zero-point energy or spin–orbit coupling. The learned potential PET-OMat-S 1.0 proposed starting structures, and gives none of the values. r²SCAN relaxed them with quicker settings: a 2×2×2 k-mesh, a smearing of 0.2 eV, coarser grids, larger cores for a host's late metals, and plane waves that fade out around 390 eV. r²SCAN's energies are single points at those structures, on a 6×6×6 mesh (interpolated from a coarser one) with that cutoff at 450 eV and a search for lower electronic and magnetic states, and are extrapolated from a smearing of 0.1 eV to none. PBEsol, RPBE and optB86b-vdW gave single points on the coarse mesh, with spin only where r²SCAN has moments and with those structures stretched to each one's own lattice, and take r²SCAN's correction for the mesh.", "search": "The potential found 15 forms and tried 82 paths between them. r²SCAN then made 16 relaxations, screened the saddles that could matter by single points, and made 6 climbing-image elastic bands, from bent starts. No saddle's vibrations were calculated. The search allows one vacancy, within 5.3 Å of the guest, and at most one host atom on a wrong site, so it leaves out clusters of vacancies. This is diffusion through the perfect lattice, while in a real film grain boundaries are often much faster.", "definitions": "The migration barrier is the highest saddle of the lowest path found on which the guest can travel without end, over the defect's lowest form. The pair has to travel as a whole, so the vacancy must also get round the guest, or leave it and come back. A binding energy is positive where the two attract. The activation energies are the highest saddle over the lone guest on its site, with and without the cost of making the vacancy, and hold at low temperature while few guests are paired. But where a vacancy costs less than the binding energy, most guests on these sites are paired in equilibrium, so the one with equilibrium vacancies counts from the pair, and equals the migration barrier. Clusters aren't allowed for. A guest that prefers another sort of site has to pay that difference too. A removed host atom goes to a reservoir at either of two limits. Each is where the host meets that pure element (face-centred cubic Al; hexagonal close-packed Sc) or, if that comes first, where the other element's vacancies cost nothing. Each method has its own limits, which are named as in r²SCAN. These are outer bounds, which ignore antisites, the host's other compounds and any that the guest would form. A relaxation volume is by how much the defect would swell a free crystal, and directions are on the conventional cell's three axes.", "known_errors": "Against measurements, the main method's activation energies with equilibrium vacancies, taken at a pure element's chemical potential or midway between the two and not at these records' narrower limits, were 51% off on average (2.25 eV, and at worst 101% too high, for Mo in MoSi₂) for 10 cases in TiC, ZrC, NbC, NiAl, MoSi₂, TiSi₂, CoSi₂ and TiN, and 9 were too high. That misses our mark for the values. The other functionals erred alike. The cell's size and the search's limits explain a part. The rest, which wasn't tested, is probably that real samples are off stoichiometry, and diffuse by clusters of defects or along boundaries. So diffusion in a real film may be many decades faster. The barrier wasn't checked apart from the other terms. In tests, a final mesh 1.6 times as dense moved 9 barriers by 0.01 eV on average (0.4% of their size, and 0.03 eV at most), and 21 vacancies' formation energies by 0.03 eV on average (1.4% of their size, and 0.13 eV at most). Cells of twice the size moved 14 barriers by 0.09 eV on average (3.0% of their size, and 0.39 eV at most), and 12 vacancies' formation energies by 0.07 eV on average (2.3% of their size, and 0.29 eV at most). VASP in our DFT code's place moved 7 barriers by 0.01 eV on average (0.3% of their size, and 0.02 eV at most), and 4 vacancies' formation energies by 0.01 eV on average (0.3% of their size, and 0.02 eV at most). The search can miss a lower path or form. Of 53 routes that a test searched again, twice as hard and with other potentials, 4 ended with a saddle or a resting form over 0.1 eV lower, and 2 with one that much higher, by up to 23% of the barrier. Binding energies are less sure in proportion. The denser mesh moved 7 of them by 0.03 eV on average (9% of their size, and 0.06 eV at most), and the larger cells moved 10 by 0.04 eV (10%, and 0.14 eV at most).", "host": {"name": "Al₃Sc", "structure": "Cu₃Au type", "space_group": "Pm-3m (221)", "r²SCAN lattice constants, Å": [4.087, 4.087, 4.087], "r²SCAN bulk modulus, GPa": 94, "supercell": "108 sites, at least 12.26 Å from their images", "formation energy, eV per atom": {"r²SCAN": -0.49, "PBEsol": -0.47, "RPBE": -0.44, "optB86b-vdW": -0.48}, "r²SCAN mean Bader charges, e": {"Al": -0.42, "Sc": 1.26}, "r²SCAN chemical potentials, in eV from the pure elements'": {"Al-rich": {"Al": 0.0, "Sc": -1.97}, "Sc-rich": {"Al": -0.66, "Sc": 0.0}}}, "values": {"migration barrier, eV": {"r²SCAN": 1.63, "PBEsol": 1.66, "RPBE": 1.46, "optB86b-vdW": 1.57}, "vacancy's formation energy, eV": {"against pure Al": {"r²SCAN": 1.51, "PBEsol": 1.57, "RPBE": 1.35, "optB86b-vdW": 1.45}, "Al-rich": {"r²SCAN": 1.51, "PBEsol": 1.57, "RPBE": 1.35, "optB86b-vdW": 1.45}, "Sc-rich": {"r²SCAN": 0.86, "PBEsol": 0.94, "RPBE": 0.76, "optB86b-vdW": 0.81}}, "activation energy with equilibrium vacancies, eV": {"Al-rich": {"r²SCAN": 3.27, "PBEsol": 3.35, "RPBE": 2.91, "optB86b-vdW": 3.16}, "Sc-rich": {"r²SCAN": 2.61, "PBEsol": 2.72, "RPBE": 2.33, "optB86b-vdW": 2.52}}, "binding energy of the lowest pair, eV": {"r²SCAN": -0.12, "PBEsol": -0.12, "RPBE": -0.11, "optB86b-vdW": -0.13}, "activation energy at a fixed concentration of vacancies, eV": {"r²SCAN": 1.75, "PBEsol": 1.78, "RPBE": 1.57, "optB86b-vdW": 1.71}, "r²SCAN binding energy of a pair 5.01 Å apart, eV": -0.12, "the path's highest hop that moves the guest": {"in which": "the guest moves 1.9 Å", "its top over the lowest pair, eV": {"r²SCAN": 1.63, "PBEsol": 1.66, "RPBE": 1.46, "optB86b-vdW": 1.57}}, "directions": "That barrier is for travel in all three dimensions.", "agreement": "r²SCAN, PBEsol, RPBE and optB86b-vdW put the migration barrier from 1.46 to 1.66 eV, a spread of 12% of r²SCAN's value."}, "rates": {"about": "Each is log₁₀ of a rate in s⁻¹, as ν exp(−E/kT) with that functional's energy. ν is 4.3 THz, the frequency in a sine-shaped well of the limiting hop's r²SCAN height, length and mass. That leaves out the entropy and the number of equivalent hops, which can add two or more decades, and an error of 0.1 eV is 0.75 decades at 400 °C.", "one pair's passages over the highest saddle": {"100 °C": {"r²SCAN": -9.4, "PBEsol": -9.8, "RPBE": -7.1, "optB86b-vdW": -8.6}, "400 °C": {"r²SCAN": 0.4, "PBEsol": 0.2, "RPBE": 1.7, "optB86b-vdW": 0.9}, "800 °C": {"r²SCAN": 5.0, "PBEsol": 4.8, "RPBE": 5.8, "optB86b-vdW": 5.3}}}, "the lowest form, in r²SCAN": {"form": "The guest is on a site of Al, 0.02 Å from its centre. Empty site: Al (5.0 Å from the guest).", "guest's nearest atoms' distances, Å": {"Al": [2.74, 2.75, 2.75, 2.76, 2.76, 2.76, 2.77, 2.8], "Sc": [2.94, 2.95, 2.95, 2.96]}, "guest's Bader charge, e": -2.35, "guest's Bader volume, Å³": 26.2, "guest's moment, μB": 0.0, "relaxation volume, Å³": -3.8, "atoms around the guest (x y z from it, Å)": "Al -1.95 0.01 -1.93; Al 0.01 -1.95 -1.93; Al 0.01 1.96 -1.93; Al -1.94 0.01 1.96; Al 1.97 0.01 -1.93; Al 0.02 1.95 1.96; Al 0.04 -1.95 1.97; Al 1.99 0.00 1.97; Sc -2.08 -2.08 0.02; Sc 2.10 -2.07 0.03; Sc -2.08 2.10 0.01; Sc 2.10 2.09 0.02"}, "the highest saddle, in r²SCAN": {"on a hop in which": "the guest moves 1.9 Å", "guest's nearest atoms' distances, Å": {"Al": [2.41, 2.41, 2.44, 2.65], "Sc": [2.95, 2.95]}, "guest's Bader charge, e": -2.74, "guest's Bader volume, Å³": 32.0, "guest's moment, μB": 0.0, "relaxation volume, Å³": 0.8, "atoms around the guest (x y z from it, Å)": "Al -2.22 0.19 0.92; Al 2.22 0.19 0.92; Al 0.00 2.28 0.88; Al 0.00 0.13 2.64; Sc -2.02 -1.84 -1.10; Sc 2.02 -1.84 -1.10; Sc -2.04 2.20 -1.14; Sc 2.04 2.20 -1.14"}, "path": {"about": "Energies here are r²SCAN's with the quicker settings, over form A, which is the lowest with the final ones. These hops can be repeated without end, and each round advances the guest by 2.36 Å along [1 1 -1] on average.", "forms": {"A": {"energy, eV": 0.0, "form": "The guest is on a site of Al, 0.02 Å from its centre. Empty site: Al (5.0 Å from the guest)."}, "B": {"energy, eV": 0.02, "form": "The guest is on a site of Al, 0.07 Å from its centre. Empty site: Al (4.0 Å from the guest)."}, "C": {"energy, eV": 0.29, "form": "The guest is on a site of Al, 0.13 Å from its centre. Empty site: Al (3.0 Å from the guest)."}, "D": {"energy, eV": 1.58, "form": "The guest lies off the sites, 1.79 Å from the nearest. Empty sites: Al (1.8 Å from the guest), Al (1.8 Å from the guest)."}}, "hops": [{"from": "A", "to": "B", "in which": "an atom of Al moves 2.82 Å", "top, eV": 1.01}, {"from": "B", "to": "A", "in which": "an atom of Al moves 2.82 Å", "top, eV": 1.01}, {"from": "A", "to": "C", "in which": "an atom of Al moves 2.91 Å", "top, eV": 1.31}, {"from": "C", "to": "D", "in which": "the guest moves 1.9 Å", "top, eV": 1.7}, {"from": "D", "to": "C", "in which": "the guest moves 1.9 Å", "top, eV": 1.7}, {"from": "C", "to": "C", "in which": "an atom of Al moves 2.54 Å", "top, eV": 0.78}, {"from": "C", "to": "A", "in which": "an atom of Al moves 2.91 Å", "top, eV": 1.31}]}, "run_times": ["r²SCAN relaxation of the perfect supercell, in our DFT code (108 atoms): 33 s on 16 vCPUs (AMD EPYC).", "r²SCAN single points at the full cutoff, on the fine mesh with a search for lower electronic states, and on the coarse mesh, in our DFT code, 7 runs (107 to 108 atoms): 338 to 663 s each on 16 vCPUs (AMD EPYC, Intel Xeon 6975P-C).", "single points in PBEsol, RPBE, optB86b-vdW, in our DFT code, 4 runs (107 to 108 atoms): 67 to 486 s each on 8 vCPUs (AMD EPYC, Intel Xeon).", "relaxations of a reference crystal or molecule in each functional, in our DFT code, 8 runs (1 to 4 atoms): 5 to 20 s each on 8 vCPUs (AMD EPYC).", "a search for forms and paths with the learned potential PET-OMat-S 1.0, which only proposes structures (107 atoms): 530 s on 8 vCPUs (Intel Xeon).", "a stretch of the search for the lowest path, which is many r²SCAN relaxations and elastic bands, in our DFT code, 2 runs (107 atoms): 1,677 to 3,425 s each on 16 vCPUs (Intel Xeon).", "a search for single sites' forms with the learned potential PET-OMat-S 1.0, which only proposes structures, 2 runs (107 to 108 atoms): 46 to 114 s each on 4 vCPUs (AMD EPYC, Intel Xeon).", "r²SCAN relaxations of one site, in our DFT code, 2 runs (107 to 108 atoms): 89 to 145 s each on 8 vCPUs (AMD EPYC, Intel Xeon)."]}